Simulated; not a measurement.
{"formula": "Cs8Br3Cl4F", "space_group": "C2/m", "property": "orbital make-up of the electronic states", "method": {"name": "r²SCAN+rVV10, with Löwdin's projections of the states", "program": "our DFT code", "known_error": "In our tests on 61 crystals, our DFT code and VASP agreed within 0.05 eV on a centre and 1 point on a share nine times in ten, but another choice of orbitals often changes a share by 10 to 60% of itself, and typically moves a centre by 0.1 eV, or by 0.3 for an early metal's d and 0.7 for a metal's p."}, "notes": ["Our DFT code projects the states on free atoms' orbitals, made orthogonal by Löwdin's method, and our own script averages over energy, so counts and shares are approximate.", "A shell's centre is the mean energy of the middle 80% of its filled states, over all its element's atoms, and its marks are the means around their 10% and 90% points. Its count includes its share of the bonds, so a formally empty shell has one too.", "What a shell has below the lowest energy that is counted, as in the 2s bands of N, O and F, is left out, so its count can be short.", "Energies are from the valence-band top, and states are counted down to −12 eV, or −17 for Cs 5p. A shell may have gaps between its marks, so its centre is a mean and needn't be a level. Weight in a distant band can pull a mark far out, and the centre too.", "The shares of the highest filled and the lowest empty state are means over any states that are degenerate with them. Those within 0.3 eV can differ, since a flatter band nearby can outweigh that state.", "The empty d shell of Cs isn't projected on, so the other atoms' shares take in part of that weight.", "These states are calculated without spin–orbit coupling, which would split Br 4p and Cs 5p.", "The remaining notes are on the crystal's structure and ground state.", "The gap of a halide in r²SCAN+rVV10 is typically 25 to 35% too narrow, by our tests."], "caution": "Some of these results are doubtful; see the notes after them.", "values": {"filled_shells": {"Cs 5p": {"electrons_per_atom": 6.0, "centre_eV": -6.22, "lower_mark_eV": -6.4, "upper_mark_eV": -6.1}, "Br 4p": {"electrons_per_atom": 5.8, "centre_eV": -0.33, "lower_mark_eV": -0.8, "upper_mark_eV": -0.2}, "Cl 3p": {"electrons_per_atom": 5.8, "centre_eV": -0.63, "lower_mark_eV": -0.9, "upper_mark_eV": -0.1}, "F 2p": {"electrons_per_atom": 5.8, "centre_eV": -0.59, "lower_mark_eV": -0.7, "upper_mark_eV": -0.5}}, "shares_within_0.3_eV_of_the_valence_band_top_percent": {"Br 4p": 53, "Cl 3p": 42, "F 2p": 1, "the rest": 4}, "shares_within_0.3_eV_of_the_conduction_band_bottom_percent": {"Cl 3p": 1, "Br 4p": 1, "the rest": 99}, "shares_of_the_highest_filled_state_percent": {"Cl 3p": 81, "Br 4p": 14, "F 2p": 3, "the rest": 2}, "shares_of_the_lowest_empty_state_percent": {"the rest": 100}}, "structure": {"cell": {"a": 16.999, "b": 9.83, "c": 9.79, "beta": 125.2}, "sites": [["Cs", "4i", 0.2571, 0, 0.7489], ["Cs", "4i", 0.2545, 0, 0.2635], ["Cs", "8j", 0.004, 0.2727, 0.2392], ["Br", "2a", 0, 0, 0], ["Br", "4e", 0.25, 0.25, 0], ["Cl", "2c", 0, 0, 0.5], ["Cl", "2d", 0, 0.5, 0.5], ["Cl", "4f", 0.25, 0.25, 0.5], ["F", "2b", 0, 0.5, 0]], "relaxed_in": "r²SCAN+rVV10", "starting_structure": "a calculated one from the Alexandria database"}, "ground_state": {"method": "r²SCAN+rVV10", "program": "our DFT code", "energy_above_hull_meV_per_atom": 71, "magnetic_order": "none"}, "notes_on_the_results": {"notes": ["The highest energy at which Cs 5p holds most of the states is −6.03 eV, and the next band begins 4.90 eV above that.", "The rest of the states lies in shells that aren't named, such as most elements' outer s, or in no orbital, as between the atoms. At the conduction-band bottom it is so large that the named shells are a poor description. Most metals' empty p shells aren't projected on, so their neighbours' counts and shares take in part of that weight."]}, "run_times": {"this_property": ["Our DFT code, r²SCAN+rVV10 single point with density of states (16 atoms, 3×3×3 k-mesh, 7×7×7 k-mesh for the density of states): 60 s on 16 vCPUs (Intel Xeon)."]}}